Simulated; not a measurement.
{"formula": "Y4AsS2", "space_group": "C2/m", "property": "Bader charges", "method": {"name": "r²SCAN, with Bader's analysis of the density", "program": "our DFT code", "known_error": "In our tests on over 100 crystals, our DFT code's and VASP's mean charges of an element differed by 0.01 e in the median, and by about 0.3 e at most, in perchlorates, where our DFT code's match a calculation with all the electrons."}, "notes": ["Sites are numbered by element in the order of the structure's list, and are given only where an element's atoms differ by 0.05 e or more.", "A Bader charge is not an oxidation state: in a salt it's usually smaller, and in an alloy it also counts how the atoms share the space.", "Our own script averages the atoms' charges, and gives any maximum of the density on a bond between two like atoms of a non-metal or metalloid to those atoms.", "Electrons between the atoms, as in an electride, count as an atom's unless the density has a maximum there."], "structure": {"cell": {"a": 14.789, "b": 3.927, "c": 6.675, "beta": 116.34}, "sites": [["Y", "4i", 0.1255, 0, 0.4595], ["Y", "4i", 0.3713, 0, 0.0339], ["As", "2a", 0, 0, 0], ["S", "4i", 0.2575, 0, 0.2621]], "relaxed_in": "r²SCAN", "starting_structure": "a calculated one from the Alexandria database"}, "values": {"mean_charges_e": {"Y": 1.44, "As": -2.26, "S": -1.75}, "charges_of_unlike_sites_e": {"Y1": 1.29, "Y2": 1.59}, "mean_basin_volumes_Å3": {"Y": 20.6, "As": 35.2, "S": 28.0}}, "ground_state": {"method": "r²SCAN", "program": "our DFT code", "energy_above_hull_meV_per_atom": 111, "magnetic_order": "none"}, "run_times": {"this_property": ["Our DFT code, r²SCAN single point with Bader charges (7 atoms, 512 k-points): 8 s on 16 vCPUs (AMD EPYC)."]}}